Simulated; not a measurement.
{"material": "amorphous SiO₂/largely crystalline HfO₂ with an oxide layer of 75% P and 25% Nd", "family": "dipole layers between amorphous silica and largely crystalline hafnia", "design": {"dopant": "P", "codopant": "Nd", "share": 25}, "added_cations_1e14_per_cm2": {"Nd": 1.81, "P": 5.44}, "method": "Learned potentials made this structure. NEP89 quenched the two films, and PET-MAD relaxed them, and then, with every mass set to 25 u, melted the middle of the stack at 5000 K, held it at 3200 K for 4.5 ps, cooled it to 1400 K in 9 ps and then to 100 K, and relaxed it. r²SCAN in our DFT code at 500 eV (PAW, Γ point, dipole correction) then relaxed it for up to 12 steps, towards 0.12 eV/Å. Atoms tagged 0 stayed where the potentials put them, and those tagged 2 moved as one body. The undoped stacks' and crystalline oxides' values were calculated beforehand in our DFT code, with the same PAW files. A threshold shift is the vacuum step of a blank, which is the same stack with a layer of HfO₂, less this stack's. The learned potential is poor for open 4f shells, so it melted La in place of Nd, and only the DFT relaxation tells the two apart. There Nd is trivalent, with its 4f electrons held in the core, so their levels are left out of the gap. In trials with P alone, no chain of bonds joined the silica to the hafnia in 3 of 16 cells. The shift of such a cell is that of two separate faces with the oxide between them, and not of a bonded gate stack.", "check_against_measurements": "This method missed its check: for six elements, differences between mean shifts were 0.32 V off, where 0.25 was allowed and predicting no change gives 0.44. That supports a large change's direction, and not its size. The other quantities are unchecked. No measured shift was compared for Nd. No measured shift was compared for P.", "limits": "There is no silicon channel, gate metal or fixed charge, and the layer was put at the interface by hand. The potentials have no explicit long-range electrostatics. PET-MAD's energies favour large dipoles more than r²SCAN's do, so it probably exaggerates differences between layers. The slab's free faces can set its gap. The melt's height is fixed by an assumed volume for each oxide, which the added thickness mostly repeats.", "note": "This is one small glass. Its step scatters from glass to glass by 0.6 to 1.2 V, depending on the layer, so only the mean of many is a prediction. A state's shares are as our DFT code divides it among the atoms, and another division would give other shares.", "caution": "Some of these results are doubtful; see the notes after them.", "zero_of_the_shifts": "The blank only adds HfO₂ to HfO₂, which should shift nothing, yet its vacuum step lies 0.26 ± 0.05 V from that of the stack with no layer, for an unknown cause. So the zero of these shifts is unsure by about that much, and those from the blank were mostly more negative than the measured ones.", "threshold_shift_of_all_cells_V": {"mean": -0.706, "standard_error": 0.099, "cells": 126, "mean_from_the_stack_with_no_layer": -0.432}, "r2SCAN": {"vacuum_step_hafnia_less_silica_eV": -1.683, "slab_gap_eV": 3.981, "highest_filled_state_shares": {"Si": 0.04, "O": 0.95, "Hf": 0.0, "P": 0.01, "Nd": 0.01}, "lowest_empty_state_shares": {"Si": 0.0, "O": 0.4, "Hf": 0.59, "P": 0.0, "Nd": 0.0}, "threshold_shift_V": 0.175, "largest_force_left_eV_per_angstrom": 1.084, "dopants": {"Nd": {"effective_coordination_number": 5.19, "oxygen_bond_angstrom": 2.375, "share_of_its_oxygens_on_Si": 0.08, "share_of_its_oxygens_on_Hf": 0.33}, "P": {"effective_coordination_number": 3.83, "oxygen_bond_angstrom": 1.542, "share_of_its_oxygens_on_Si": 0.14, "share_of_its_oxygens_on_Hf": 0.45}}, "Si_O_Si_bridges": 45, "oxygens_on_one_Si": 6, "O_O_bonds": 0}, "structure_from_the_learned_potentials": {"cell_angstrom": [10.5, 10.5, 30.0], "elements": "Si O O O O O O Si O Si O O Si O Si Si O O O O O O O Si O Si Si Si O Si O O Si O Si O O O Si Si O O O O O O Si Si O O O O O O Si Si O O O O O Si Si O O O O Si O Si O Si O Hf Hf O Hf Hf Hf O O Hf Hf O O Hf Hf O Hf O O O O O O O Hf O Hf Hf O O O Hf O O O O O O Hf O O Hf O O O Hf O O O Hf O O O Hf O Hf O O O O O O O Hf Hf O Hf Hf O O O O O O O P P O P P O Nd O O O O P O O O O Nd O O O O P O", "tags": "00010101010100010110011010101001110000010110100111100011001011001011111012222121222122121121212221111221221122111111122222211221112121211221211111111111111111111111111111", "positions_angstrom": [[4.192, 7.309, 6.194], [10.113, 2.678, 6.87], [5.676, 0.878, 5.072], [5.405, 3.935, 14.313], [7.445, 2.252, 6.578], [4.582, 4.178, 11.816], [2.158, 2.069, 6.349], [3.765, 9.107, 11.169], [2.629, 6.923, 5.967], [1.764, 2.46, 12.37], [1.363, 6.406, 8.295], [2.578, 5.599, 10.54], [7.486, 5.762, 8.529], [6.693, 7.176, 8.416], [5.198, 10.013, 5.891], [8.828, 0.225, 9.646], [8.448, 8.192, 6.328], [7.756, 5.648, 10.165], [7.811, 7.568, 12.412], [10.499, 6.681, 5.927], [5.989, 3.708, 5.204], [4.013, 3.563, 9.382], [0.536, 7.46, 10.532], [3.377, 1.341, 7.144], [0.028, 9.295, 12.434], [1.363, 6.176, 6.667], [10.449, 0.255, 13.197], [5.959, 2.256, 5.954], [3.681, 1.123, 16.684], [1.162, 3.162, 7.03], [6.44, 9.789, 6.913], [9.118, 2.955, 11.508], [1.149, 6.083, 9.872], [10.319, 10.134, 10.006], [8.837, 1.728, 7.175], [5.156, 6.067, 5.835], [8.263, 9.516, 8.731], [6.666, 4.734, 7.575], [5.213, 7.354, 9.032], [10.106, 4.256, 11.617], [4.788, 8.552, 5.288], [6.744, 2.503, 12.513], [4.999, 5.947, 9.81], [4.737, 2.256, 7.055], [7.968, 0.61, 10.967], [1.644, 3.34, 8.586], [6.424, 5.077, 5.98], [8.158, 1.773, 12.089], [0.69, 0.196, 14.599], [2.798, 2.216, 13.551], [0.897, 3.83, 12.512], [8.926, 6.031, 7.845], [8.643, 1.626, 8.783], [3.774, 10.405, 6.56], [5.901, 3.903, 12.724], [7.911, 6.102, 11.795], [4.245, 7.67, 7.792], [7.83, 5.786, 5.48], [2.24, 9.34, 10.725], [1.404, 4.589, 6.344], [9.321, 5.45, 12.339], [0.636, 9.043, 10.915], [8.938, 6.659, 6.335], [8.978, 0.225, 6.563], [0.696, 1.263, 12.204], [2.813, 1.052, 8.642], [0.114, 4.869, 10.196], [2.754, 2.522, 9.418], [2.488, 2.367, 10.955], [4.019, 4.823, 10.417], [4.809, 8.535, 10.089], [8.029, 9.513, 7.12], [7.813, 4.258, 21.193], [9.532, 1.412, 24.501], [4.284, 9.245, 23.4], [0.785, 7.806, 24.924], [6.033, 1.41, 24.502], [0.896, 2.787, 19.676], [9.532, 6.661, 24.5], [9.317, 10.484, 16.468], [2.534, 8.129, 23.108], [7.782, 9.248, 23.403], [2.533, 6.658, 24.497], [0.205, 1.729, 17.868], [0.78, 5.365, 24.867], [0.783, 3.994, 23.398], [9.451, 5.658, 20.544], [7.778, 5.368, 24.873], [2.629, 0.285, 20.796], [0.561, 9.481, 21.185], [7.784, 2.56, 24.927], [5.278, 2.954, 16.543], [6.033, 2.88, 23.112], [2.479, 9.262, 19.314], [7.784, 7.809, 24.928], [4.282, 7.806, 24.926], [7.781, 3.998, 23.401], [4.245, 4.225, 21.285], [6.153, 5.618, 20.644], [7.799, 3.024, 19.457], [9.314, 7.504, 16.039], [2.533, 2.878, 23.106], [4.281, 2.557, 24.926], [6.045, 10.494, 20.788], [7.778, 0.119, 24.876], [9.521, 0.159, 22.916], [2.589, 1.678, 19.283], [6.183, 6.495, 18.539], [0.785, 2.556, 24.925], [2.528, 0.154, 22.915], [2.513, 5.486, 20.828], [7.799, 6.699, 20.728], [5.82, 9.37, 19.176], [4.22, 2.895, 19.672], [4.406, 1.412, 21.001], [4.219, 6.656, 20.445], [9.524, 2.316, 20.251], [0.783, 9.244, 23.399], [9.532, 8.133, 23.112], [6.028, 0.158, 22.916], [0.78, 0.116, 24.869], [4.283, 3.996, 23.399], [2.529, 5.404, 22.914], [7.836, 9.595, 21.319], [9.669, 10.254, 18.972], [6.033, 6.658, 24.5], [6.027, 5.407, 22.914], [4.267, 8.276, 19.246], [0.97, 1.416, 21.14], [0.934, 6.772, 20.412], [4.283, 0.115, 24.871], [4.229, 9.367, 21.258], [6.034, 8.131, 23.112], [7.356, 1.465, 20.604], [9.52, 5.408, 22.915], [2.264, 1.277, 15.195], [9.386, 0.473, 20.948], [9.532, 2.882, 23.112], [2.533, 1.409, 24.499], [0.555, 8.498, 19.386], [4.282, 5.364, 24.87], [9.374, 4.388, 18.97], [5.984, 4.013, 19.352], [0.762, 4.288, 21.204], [4.281, 7.438, 17.364], [5.261, 5.325, 16.415], [6.803, 5.189, 12.561], [5.967, 4.083, 15.749], [5.645, 6.748, 17.13], [3.852, 8.294, 12.636], [5.174, 1.351, 16.959], [9.474, 0.754, 17.713], [6.527, 7.446, 16.149], [9.924, 3.715, 16.338], [0.329, 5.712, 16.892], [0.9, 8.131, 17.395], [3.472, 10.162, 14.369], [1.228, 2.863, 15.669], [4.428, 9.624, 13.359], [7.451, 4.109, 15.842], [4.377, 10.441, 11.961], [6.152, 0.52, 16.256], [9.6, 7.149, 18.623], [7.856, 8.647, 14.566], [8.889, 0.874, 13.306], [5.352, 1.55, 18.489], [2.557, 4.188, 19.306], [8.293, 1.763, 17.899], [10.256, 7.102, 17.146], [5.837, 9.437, 13.819]]}, "structure_after_r2SCAN": {"cell_angstrom": [10.5, 10.5, 30.0], "elements": "Si O O O O O O Si O Si O O Si O Si Si O O O O O O O Si O Si Si Si O Si O O Si O Si O O O Si Si O O O O O O Si Si O O O O O O Si Si O O O O O Si Si O O O O Si O Si O Si O Hf Hf O Hf Hf Hf O O Hf Hf O O Hf Hf O Hf O O O O O O O Hf O Hf Hf O O O Hf O O O O O O Hf O O Hf O O O Hf O O O Hf O O O Hf O Hf O O O O O O O Hf Hf O Hf Hf O O O O O O O P P O P P O Nd O O O O P O O O O Nd O O O O P O", "tags": "00010101010100010110011010101001110000010110100111100011001011001011111012222121222122121121212221111221221122111111122222211221112121211221211111111111111111111111111111", "positions_angstrom": [[4.192, 7.309, 6.194], [10.113, 2.678, 6.87], [5.676, 0.878, 5.072], [5.29, 3.444, 14.168], [7.445, 2.252, 6.578], [4.514, 4.166, 11.793], [2.158, 2.069, 6.349], [3.663, 9.064, 11.007], [2.629, 6.923, 5.967], [1.68, 2.316, 12.367], [1.363, 6.406, 8.295], [2.521, 5.579, 10.537], [7.486, 5.762, 8.529], [6.693, 7.176, 8.416], [5.198, 10.013, 5.891], [8.854, 0.215, 9.609], [8.448, 8.192, 6.328], [7.695, 5.558, 10.162], [7.631, 7.358, 12.49], [10.499, 6.681, 5.927], [5.989, 3.708, 5.204], [3.978, 3.561, 9.387], [0.448, 7.408, 10.496], [3.377, 1.341, 7.144], [-0.065, 9.226, 12.341], [1.363, 6.176, 6.667], [10.309, 0.165, 13.122], [5.959, 2.256, 5.954], [3.565, 0.21, 16.78], [1.162, 3.162, 7.03], [6.44, 9.789, 6.913], [9.035, 2.92, 11.416], [1.097, 6.047, 9.855], [10.342, 10.12, 9.908], [8.837, 1.728, 7.175], [5.156, 6.067, 5.835], [8.263, 9.516, 8.731], [6.666, 4.734, 7.575], [5.213, 7.354, 9.032], [10.061, 4.186, 11.553], [4.788, 8.552, 5.288], [6.615, 2.303, 12.293], [4.948, 5.971, 9.826], [4.737, 2.256, 7.055], [8.015, 0.501, 10.948], [1.644, 3.34, 8.586], [6.424, 5.077, 5.98], [8.112, 1.721, 12.004], [0.466, 0.137, 14.591], [2.556, 2.066, 13.681], [0.825, 3.697, 12.448], [8.926, 6.031, 7.845], [8.643, 1.626, 8.783], [3.774, 10.405, 6.56], [5.829, 3.699, 12.611], [7.845, 5.95, 11.818], [4.245, 7.67, 7.792], [7.83, 5.786, 5.48], [2.164, 9.275, 10.526], [1.404, 4.589, 6.344], [9.31, 5.383, 12.294], [0.578, 8.993, 10.831], [8.938, 6.659, 6.335], [8.978, 0.225, 6.563], [0.628, 1.121, 12.12], [2.813, 1.052, 8.642], [0.081, 4.812, 10.142], [2.734, 2.505, 9.442], [2.507, 2.285, 10.992], [3.968, 4.832, 10.402], [4.823, 8.594, 10.011], [8.029, 9.513, 7.12], [7.44, 2.768, 20.886], [9.11, -0.113, 24.185], [3.862, 7.72, 23.084], [0.363, 6.281, 24.609], [5.611, -0.115, 24.186], [0.533, 1.323, 19.315], [9.11, 5.136, 24.184], [8.918, 9.097, 16.099], [2.112, 6.604, 22.792], [7.36, 7.723, 23.088], [2.111, 5.133, 24.181], [-0.095, 0.249, 17.479], [0.358, 3.841, 24.551], [0.361, 2.47, 23.083], [9.049, 4.197, 20.248], [7.356, 3.843, 24.558], [2.25, -1.173, 20.464], [0.099, 7.991, 20.893], [7.362, 1.035, 24.612], [5.317, 1.497, 15.714], [5.611, 1.356, 22.796], [2.045, 7.779, 19.054], [7.362, 6.284, 24.612], [3.86, 6.282, 24.61], [7.36, 2.473, 23.086], [3.815, 2.696, 20.976], [5.734, 4.234, 20.455], [7.35, 1.573, 19.143], [8.529, 6.341, 15.928], [2.111, 1.353, 22.791], [3.859, 1.032, 24.61], [5.672, 9.053, 20.487], [7.356, -1.406, 24.56], [9.099, -1.366, 22.601], [2.231, 0.226, 18.99], [5.663, 5.488, 18.382], [0.363, 1.032, 24.609], [2.106, -1.371, 22.599], [2.106, 4.017, 20.529], [7.406, 5.239, 20.498], [5.169, 8.235, 18.762], [3.851, 1.502, 19.299], [4.071, -0.044, 20.575], [3.791, 5.21, 20.261], [9.136, 0.841, 19.828], [0.362, 7.72, 23.084], [9.11, 6.608, 22.796], [5.606, -1.367, 22.6], [0.358, -1.409, 24.553], [3.861, 2.471, 23.083], [2.108, 3.879, 22.599], [7.424, 8.108, 20.984], [9.205, 8.863, 18.609], [5.611, 5.133, 24.185], [5.605, 3.882, 22.598], [3.864, 6.841, 19.025], [0.56, -0.087, 20.772], [0.532, 5.273, 20.09], [3.861, -1.41, 24.556], [3.861, 7.888, 20.969], [5.612, 6.606, 22.797], [7.001, 0.026, 20.352], [9.099, 3.883, 22.599], [2.183, 0.885, 15.252], [8.982, -0.966, 20.621], [9.111, 1.357, 22.796], [2.111, -0.116, 24.183], [0.119, 7.026, 19.103], [3.861, 3.84, 24.554], [8.968, 2.958, 18.615], [5.604, 2.784, 19.099], [0.356, 2.775, 20.889], [3.612, 5.912, 17.159], [5.005, 3.825, 16.596], [6.831, 4.91, 12.582], [5.847, 2.978, 15.544], [5.063, 5.419, 16.946], [3.675, 8.147, 12.397], [5.092, 0.155, 16.716], [9.128, -0.63, 17.356], [5.77, 6.116, 15.818], [9.586, 2.37, 16.256], [-0.352, 4.484, 16.439], [0.286, 6.823, 17.092], [3.311, 9.821, 14.276], [1.304, 2.182, 16.321], [4.267, 9.401, 13.202], [7.31, 3.1, 15.738], [4.183, 10.355, 11.914], [5.876, -0.958, 16.18], [9.102, 5.752, 18.424], [7.228, 7.836, 14.751], [8.846, 0.968, 13.294], [5.489, 0.584, 18.161], [2.184, 2.75, 19.009], [8.013, 0.462, 17.462], [9.591, 5.838, 16.862], [5.664, 9.132, 13.586]]}, "notes_on_the_results": {"known_limit": "Where our DFT code holds a lanthanide's 4f shell in the core, it uses pslibrary's PAW files with an added f projector. That projector was set by agreement with VASP, so a repeat in VASP isn't wholly independent. "}, "run_times": ["melt and quench of 2 cells with the learned potential PET-MAD, 64 runs (170 atoms): 2,519 to 5,143 s each on 4 vCPUs (AMD EPYC, Intel Xeon).", "r²SCAN relaxation in our DFT code, 127 runs (170 atoms): 147 to 1,183 s each on 16 vCPUs (AMD EPYC, Intel Xeon).", "HSE06 single point in our DFT code, 4 runs (170 atoms): 701 to 963 s each on 16 vCPUs (Intel Xeon).", "r²SCAN relaxation in our DFT code (170 atoms): 905 s on 16 vCPUs (Intel Xeon)."]}